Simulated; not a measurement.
{"series": "On ScF₃(100) at its sixfold site, one Sc atom takes one Me₂amd after another", "what_changes": "their number", "about": "These values are gathered from the members' own records, and the series may have further members that aren't given here. A pair of members is compared in the methods that have both. The methods disagree on it if two put it in opposite orders, each by more than any stated margin, and it's otherwise too close to tell if one is within that margin. Signs are counted likewise. A percentage is null where the mean size is within the margin. Agreement between methods doesn't show that they're right.", "quantities": [{"quantity": "the energy to take up the last ligand from its acid, in eV", "methods_and_checks": ["A model of a step in thermal atomic layer etching. Materials and reagents are varied systematically, so this pair needn't be a known or workable etch. Each value is the energy of its equation's right side less the left, so a large positive one is a very unfavourable step. What isn't in square brackets is a gas. Each gas is the one written molecule, though some would condense or form dimers, as those of Al and Ga do strongly. Plane-wave PAW DFT, with no zero-point terms. Learned potentials proposed the structures, r²SCAN+rVV10 converged them, and any other method is a single point on those. RPBE has no dispersion term, so can put a state that dispersion binds, as it does a large adsorbed molecule, far too high. This sort missed our check against the temperatures at which chlorosilanes and TiCl₄ begin to etch fluoride powders, which tests only an order. Over 17 cases, the energy of an atom's whole removal from one flat face in r²SCAN+rVV10 put 28 of 38 like pairs (74%) in the measured order, where the mark was 75% and chance gives 50%. Those cases rest on seven slabs, and no other ligand or sort of surface was tested. With two or more ligands on the atom, one search alone can miss a far lower form. "], "members": [{"member": "1", "note": "[surface] + H(Me₂amd) → [Sc with 1 Me₂amd] + HF. Me₂amd is N,N'-dimethylacetamidinate. Its own record lists a doubt.", "r²SCAN+rVV10": -0.22, "HSE06-D3(BJ)": -0.24, "rev-vdW-DF2": -0.08, "RPBE": 0.68, "ωB97M-V": -0.25}, {"member": "2", "note": "[Sc with 1 Me₂amd] + H(Me₂amd) → [Sc with 2 Me₂amd] + HF. Me₂amd is N,N'-dimethylacetamidinate. By a learned potential, the surface with 2 Me₂amd on its Sc atom and 2 F fewer is metastable by about 0.9 eV. Its own record lists a doubt.", "r²SCAN+rVV10": 0.79, "HSE06-D3(BJ)": 0.94, "rev-vdW-DF2": 1.01, "RPBE": 2.39, "ωB97M-V": 0.76}, {"member": "3", "note": "[Sc with 2 Me₂amd] + H(Me₂amd) → [Sc with 3 Me₂amd] + HF. With 3 Me₂amd, the Sc atom has moved 3.0 Å from its site, and is already partly removed. Me₂amd is N,N'-dimethylacetamidinate. By a learned potential, the surface with 3 Me₂amd on its Sc atom and 3 F fewer is metastable by about 1.4 eV. Its own record lists a doubt.", "r²SCAN+rVV10": 1.49, "HSE06-D3(BJ)": 1.41, "rev-vdW-DF2": 1.36, "RPBE": 2.19, "ωB97M-V": 1.5}], "agreement": {"margin": 0.03, "all methods but RPBE": {"on_each_member's_sign": {"agree": 3, "disagree": 0}, "on_each_pair's_order": {"agree": 3, "disagree": 0}}, "all methods": {"on_each_member's_sign": {"agree": 2, "disagree": 1}, "on_each_pair's_order": {"agree": 2, "disagree": 1}}, "HSE06-D3(BJ) against r²SCAN+rVV10": {"on_each_member's_sign": {"agree": 3, "disagree": 0}, "on_each_pair's_order": {"agree": 3, "disagree": 0}, "mean_difference": 0.0167, "mean_absolute_difference_as_percent_of_the_mean_size": 10.0, "mean_absolute_difference_in_changes_between_members_as_percent_of_their_mean_size": 13.5}, "rev-vdW-DF2 against r²SCAN+rVV10": {"on_each_member's_sign": {"agree": 3, "disagree": 0}, "on_each_pair's_order": {"agree": 3, "disagree": 0}, "mean_difference": 0.0767, "mean_absolute_difference_as_percent_of_the_mean_size": 19.6, "mean_absolute_difference_in_changes_between_members_as_percent_of_their_mean_size": 20.5}, "ωB97M-V against r²SCAN+rVV10": {"on_each_member's_sign": {"agree": 3, "disagree": 0}, "on_each_pair's_order": {"agree": 3, "disagree": 0}, "mean_difference": -0.0167, "mean_absolute_difference_as_percent_of_the_mean_size": 2.8, "mean_absolute_difference_in_changes_between_members_as_percent_of_their_mean_size": 2.3}, "RPBE against r²SCAN+rVV10": {"on_each_member's_sign": {"agree": 2, "disagree": 1}, "on_each_pair's_order": {"agree": 2, "disagree": 1}, "mean_difference": 1.07, "mean_absolute_difference_as_percent_of_the_mean_size": 128.0, "mean_absolute_difference_in_changes_between_members_as_percent_of_their_mean_size": 52.6}}}, {"quantity": "the energy for the atom to leave with its ligands, in eV", "methods_and_checks": ["A model of a step in thermal atomic layer etching. Materials and reagents are varied systematically, so this pair needn't be a known or workable etch. Each value is the energy of its equation's right side less the left, so a large positive one is a very unfavourable step. What isn't in square brackets is a gas. Each gas is the one written molecule, though some would condense or form dimers, as those of Al and Ga do strongly. Plane-wave PAW DFT, with no zero-point terms. Learned potentials proposed the structures, r²SCAN+rVV10 converged them, and any other method is a single point on those. RPBE has no dispersion term, so can put a state that dispersion binds, as it does a large adsorbed molecule, far too high. This sort missed our check against the temperatures at which chlorosilanes and TiCl₄ begin to etch fluoride powders, which tests only an order. Over 17 cases, the energy of an atom's whole removal from one flat face in r²SCAN+rVV10 put 28 of 38 like pairs (74%) in the measured order, where the mark was 75% and chance gives 50%. Those cases rest on seven slabs, and no other ligand or sort of surface was tested. With two or more ligands on the atom, one search alone can miss a far lower form. "], "members": [{"member": "1", "note": "[Sc with 1 Me₂amd] → [vacancy] + ScF₂(Me₂amd). Its own record lists a doubt.", "r²SCAN+rVV10": 4.69, "HSE06-D3(BJ)": 5.15, "rev-vdW-DF2": 4.36, "RPBE": 3.61, "ωB97M-V": 4.73}, {"member": "2", "note": "[Sc with 2 Me₂amd] → [vacancy] + ScF(Me₂amd)₂. By a learned potential, the surface with 2 Me₂amd on its Sc atom and 2 F fewer is metastable by about 0.9 eV. Its own record lists a doubt.", "r²SCAN+rVV10": 4.41, "HSE06-D3(BJ)": 4.65, "rev-vdW-DF2": 3.9, "RPBE": 1.97, "ωB97M-V": 4.44}, {"member": "3", "note": "[Sc with 3 Me₂amd] → [vacancy] + Sc(Me₂amd)₃. With 3 Me₂amd, the Sc atom has moved 3.0 Å from its site, and is already partly removed. By a learned potential, the surface with 3 Me₂amd on its Sc atom and 3 F fewer is metastable by about 1.4 eV. Its own record lists a doubt.", "r²SCAN+rVV10": 3.58, "HSE06-D3(BJ)": 3.84, "rev-vdW-DF2": 3.23, "RPBE": 0.76, "ωB97M-V": 3.55}], "agreement": {"margin": 0.03, "all methods but RPBE": {"on_each_member's_sign": {"agree": 3, "disagree": 0}, "on_each_pair's_order": {"agree": 3, "disagree": 0}}, "all methods": {"on_each_member's_sign": {"agree": 3, "disagree": 0}, "on_each_pair's_order": {"agree": 3, "disagree": 0}}, "HSE06-D3(BJ) against r²SCAN+rVV10": {"on_each_member's_sign": {"agree": 3, "disagree": 0}, "on_each_pair's_order": {"agree": 3, "disagree": 0}, "mean_difference": 0.32, "mean_absolute_difference_as_percent_of_the_mean_size": 7.6, "mean_absolute_difference_in_changes_between_members_as_percent_of_their_mean_size": 19.8}, "rev-vdW-DF2 against r²SCAN+rVV10": {"on_each_member's_sign": {"agree": 3, "disagree": 0}, "on_each_pair's_order": {"agree": 3, "disagree": 0}, "mean_difference": -0.397, "mean_absolute_difference_as_percent_of_the_mean_size": 9.4, "mean_absolute_difference_in_changes_between_members_as_percent_of_their_mean_size": 16.2}, "ωB97M-V against r²SCAN+rVV10": {"on_each_member's_sign": {"agree": 3, "disagree": 0}, "on_each_pair's_order": {"agree": 3, "disagree": 0}, "mean_difference": 0.0133, "mean_absolute_difference_as_percent_of_the_mean_size": 0.8, "mean_absolute_difference_in_changes_between_members_as_percent_of_their_mean_size": 6.3}, "RPBE against r²SCAN+rVV10": {"on_each_member's_sign": {"agree": 3, "disagree": 0}, "on_each_pair's_order": {"agree": 3, "disagree": 0}, "mean_difference": -2.11, "mean_absolute_difference_as_percent_of_the_mean_size": 50.0, "mean_absolute_difference_in_changes_between_members_as_percent_of_their_mean_size": 156.8}}}, {"quantity": "the energy of the whole removal from this site, in eV", "methods_and_checks": ["A model of a step in thermal atomic layer etching. Materials and reagents are varied systematically, so this pair needn't be a known or workable etch. Each value is the energy of its equation's right side less the left, so a large positive one is a very unfavourable step. What isn't in square brackets is a gas. Each gas is the one written molecule, though some would condense or form dimers, as those of Al and Ga do strongly. Plane-wave PAW DFT, with no zero-point terms. Learned potentials proposed the structures, r²SCAN+rVV10 converged them, and any other method is a single point on those. RPBE has no dispersion term, so can put a state that dispersion binds, as it does a large adsorbed molecule, far too high. This sort missed our check against the temperatures at which chlorosilanes and TiCl₄ begin to etch fluoride powders, which tests only an order. Over 17 cases, the energy of an atom's whole removal from one flat face in r²SCAN+rVV10 put 28 of 38 like pairs (74%) in the measured order, where the mark was 75% and chance gives 50%. Those cases rest on seven slabs, and no other ligand or sort of surface was tested. With two or more ligands on the atom, one search alone can miss a far lower form. "], "members": [{"member": "1", "note": "[surface] + H(Me₂amd) → [vacancy] + ScF₂(Me₂amd) + HF. Its own record lists a doubt.", "r²SCAN+rVV10": 4.47, "HSE06-D3(BJ)": 4.91, "rev-vdW-DF2": 4.28, "RPBE": 4.29, "ωB97M-V": 4.48}, {"member": "2", "note": "[surface] + 2 H(Me₂amd) → [vacancy] + ScF(Me₂amd)₂ + 2 HF. Its own record lists a doubt.", "r²SCAN+rVV10": 4.99, "HSE06-D3(BJ)": 5.34, "rev-vdW-DF2": 4.83, "RPBE": 5.04, "ωB97M-V": 4.95}, {"member": "3", "note": "[surface] + 3 H(Me₂amd) → [vacancy] + Sc(Me₂amd)₃ + 3 HF. Its own record lists a doubt.", "r²SCAN+rVV10": 5.65, "HSE06-D3(BJ)": 5.95, "rev-vdW-DF2": 5.51, "RPBE": 6.02, "ωB97M-V": 5.56}], "agreement": {"margin": 0.03, "all methods but RPBE": {"on_each_member's_sign": {"agree": 3, "disagree": 0}, "on_each_pair's_order": {"agree": 3, "disagree": 0}}, "all methods": {"on_each_member's_sign": {"agree": 3, "disagree": 0}, "on_each_pair's_order": {"agree": 3, "disagree": 0}}, "HSE06-D3(BJ) against r²SCAN+rVV10": {"on_each_member's_sign": {"agree": 3, "disagree": 0}, "on_each_pair's_order": {"agree": 3, "disagree": 0}, "mean_difference": 0.363, "mean_absolute_difference_as_percent_of_the_mean_size": 7.2, "mean_absolute_difference_in_changes_between_members_as_percent_of_their_mean_size": 11.9}, "rev-vdW-DF2 against r²SCAN+rVV10": {"on_each_member's_sign": {"agree": 3, "disagree": 0}, "on_each_pair's_order": {"agree": 3, "disagree": 0}, "mean_difference": -0.163, "mean_absolute_difference_as_percent_of_the_mean_size": 3.2, "mean_absolute_difference_in_changes_between_members_as_percent_of_their_mean_size": 4.2}, "ωB97M-V against r²SCAN+rVV10": {"on_each_member's_sign": {"agree": 3, "disagree": 0}, "on_each_pair's_order": {"agree": 3, "disagree": 0}, "mean_difference": -0.04, "mean_absolute_difference_as_percent_of_the_mean_size": 0.9, "mean_absolute_difference_in_changes_between_members_as_percent_of_their_mean_size": 8.5}, "RPBE against r²SCAN+rVV10": {"on_each_member's_sign": {"agree": 3, "disagree": 0}, "on_each_pair's_order": {"agree": 3, "disagree": 0}, "mean_difference": 0.08, "mean_absolute_difference_as_percent_of_the_mean_size": 4.0, "mean_absolute_difference_in_changes_between_members_as_percent_of_their_mean_size": 46.6}}}, {"quantity": "the energy of the whole removal from the bulk crystal, in eV", "methods_and_checks": ["A model of a step in thermal atomic layer etching. Materials and reagents are varied systematically, so this pair needn't be a known or workable etch. Each value is the energy of its equation's right side less the left, so a large positive one is a very unfavourable step. What isn't in square brackets is a gas. Each gas is the one written molecule, though some would condense or form dimers, as those of Al and Ga do strongly. Plane-wave PAW DFT, with no zero-point terms. Learned potentials proposed the structures, r²SCAN+rVV10 converged them, and any other method is a single point on those. RPBE has no dispersion term, so can put a state that dispersion binds, as it does a large adsorbed molecule, far too high. This sort missed our check against the temperatures at which chlorosilanes and TiCl₄ begin to etch fluoride powders, which tests only an order. Over 17 cases, the energy of an atom's whole removal from one flat face in r²SCAN+rVV10 put 28 of 38 like pairs (74%) in the measured order, where the mark was 75% and chance gives 50%. Those cases rest on seven slabs, and no other ligand or sort of surface was tested. With two or more ligands on the atom, one search alone can miss a far lower form. "], "members": [{"member": "1", "note": "[Sc's share of the crystal] + H(Me₂amd) → ScF₂(Me₂amd) + HF. Its own record lists a doubt.", "r²SCAN+rVV10": 3.66, "HSE06-D3(BJ)": 3.53, "rev-vdW-DF2": 3.2, "RPBE": 2.57, "ωB97M-V": 3.68}, {"member": "2", "note": "[Sc's share of the crystal] + 2 H(Me₂amd) → ScF(Me₂amd)₂ + 2 HF. Its own record lists a doubt.", "r²SCAN+rVV10": 4.18, "HSE06-D3(BJ)": 3.97, "rev-vdW-DF2": 3.76, "RPBE": 3.32, "ωB97M-V": 4.15}, {"member": "3", "note": "[Sc's share of the crystal] + 3 H(Me₂amd) → Sc(Me₂amd)₃ + 3 HF. Its own record lists a doubt.", "r²SCAN+rVV10": 4.84, "HSE06-D3(BJ)": 4.57, "rev-vdW-DF2": 4.44, "RPBE": 4.31, "ωB97M-V": 4.76}], "agreement": {"margin": 0.03, "all methods but RPBE": {"on_each_member's_sign": {"agree": 3, "disagree": 0}, "on_each_pair's_order": {"agree": 3, "disagree": 0}}, "all methods": {"on_each_member's_sign": {"agree": 3, "disagree": 0}, "on_each_pair's_order": {"agree": 3, "disagree": 0}}, "HSE06-D3(BJ) against r²SCAN+rVV10": {"on_each_member's_sign": {"agree": 3, "disagree": 0}, "on_each_pair's_order": {"agree": 3, "disagree": 0}, "mean_difference": -0.203, "mean_absolute_difference_as_percent_of_the_mean_size": 4.8, "mean_absolute_difference_in_changes_between_members_as_percent_of_their_mean_size": 11.9}, "rev-vdW-DF2 against r²SCAN+rVV10": {"on_each_member's_sign": {"agree": 3, "disagree": 0}, "on_each_pair's_order": {"agree": 3, "disagree": 0}, "mean_difference": -0.427, "mean_absolute_difference_as_percent_of_the_mean_size": 10.1, "mean_absolute_difference_in_changes_between_members_as_percent_of_their_mean_size": 5.1}, "ωB97M-V against r²SCAN+rVV10": {"on_each_member's_sign": {"agree": 3, "disagree": 0}, "on_each_pair's_order": {"agree": 3, "disagree": 0}, "mean_difference": -0.03, "mean_absolute_difference_as_percent_of_the_mean_size": 1.0, "mean_absolute_difference_in_changes_between_members_as_percent_of_their_mean_size": 8.5}, "RPBE against r²SCAN+rVV10": {"on_each_member's_sign": {"agree": 3, "disagree": 0}, "on_each_pair's_order": {"agree": 3, "disagree": 0}, "mean_difference": -0.827, "mean_absolute_difference_as_percent_of_the_mean_size": 19.6, "mean_absolute_difference_in_changes_between_members_as_percent_of_their_mean_size": 47.5}}}]}